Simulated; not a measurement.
{"material": "amorphous SiO₂/largely crystalline HfO₂ with an oxide layer of 50% Ce and 50% Yb, at 3.6×10¹⁴ cations/cm²", "family": "thinner and thicker dipole layers between amorphous silica and largely crystalline hafnia", "design": {"dopant": "Ce", "codopant": "Yb", "share": 50, "cations": 4}, "added_cations_1e14_per_cm2": {"Ce": 1.81, "Yb": 1.81}, "method": "Learned potentials made this structure. NEP89 quenched the two films, and PET-MAD relaxed them, and then, with every mass set to 25 u, melted the middle of the stack at 5000 K, held it at 3200 K for 4.5 ps, cooled it to 1400 K in 9 ps and then to 100 K, and relaxed it. r²SCAN in VASP at 420 eV (PAW, Γ point, dipole correction) then relaxed it for up to 12 steps, towards 0.12 eV/Å. Atoms tagged 0 stayed where the potentials put them, and those tagged 2 moved as one body. A threshold shift is the vacuum step of a blank, which is the same stack with a layer of HfO₂, less this stack's. The learned potential is poor for open 4f shells, so it melted Lu in place of Yb, and only the DFT relaxation tells the two apart. There Yb is trivalent, with its 4f electrons held in the core, so their levels are left out of the gap. Our DFT code has no PAW file of Eu, Gd or Yb with 4f in the core, so VASP calculated these cells. The undoped ones are our DFT code's. The blank's layer has as many cations as this one. What HSE06 adds to the blank is taken from a blank with eight. No cell was tested for whether bonds still join the silica to the hafnia.", "check_against_measurements": "At this dose the method failed its check. With La, Al and Y, mean shifts from the blank were 0.165 V off, where predicting no shift gives 0.166, though the three came out in the measured order. From the stack with no layer, which wasn't the check's zero, they were 0.05 V off. The measured values were interpolated or scaled from other doses, and the other elements and quantities are unchecked at this one. No measured shift was compared for Ce. No measured shift was compared for Yb.", "limits": "There is no silicon channel, gate metal or fixed charge, and the layer was put at the interface by hand. The potentials have no explicit long-range electrostatics. PET-MAD's energies favour large dipoles more than r²SCAN's do, so it probably exaggerates differences between layers. The slab's free faces can set its gap. The melt's height is fixed by an assumed volume for each oxide, which the added thickness mostly repeats.", "note": "This is one small glass. Its step scatters from glass to glass by 0.6 to 1.2 V, depending on the layer, so only the mean of many is a prediction. A state's shares are of its weight inside VASP's PAW spheres, and another division would give other shares.", "zero_of_the_shifts": "The blank only adds HfO₂ to HfO₂, which should shift nothing, yet its vacuum step lies 0.21 ± 0.05 V from that of the stack with no layer, for an unknown cause. So the zero of these shifts is unsure by about that much, and those from the blank were mostly more negative than the measured ones.", "threshold_shift_of_all_cells_V": {"mean": -0.228, "standard_error": 0.074, "cells": 122, "mean_from_the_stack_with_no_layer": -0.015}, "r2SCAN": {"vacuum_step_hafnia_less_silica_eV": -0.979, "slab_gap_eV": 1.09, "highest_filled_state_shares": {"Si": 0.0, "O": 0.94, "Hf": 0.04, "Ce": 0.01, "Yb": 0.01}, "lowest_empty_state_shares": {"Si": 0.0, "O": 0.02, "Hf": 0.0, "Ce": 0.98, "Yb": 0.0}, "threshold_shift_V": -0.553, "largest_force_left_eV_per_angstrom": 0.32, "dopants": {"Ce": {"effective_coordination_number": 4.74, "oxygen_bond_angstrom": 2.293, "share_of_its_oxygens_on_Si": 0.23, "share_of_its_oxygens_on_Hf": 0.92}, "Yb": {"effective_coordination_number": 5.69, "oxygen_bond_angstrom": 2.196, "share_of_its_oxygens_on_Si": 0.2, "share_of_its_oxygens_on_Hf": 0.8}}, "Si_O_Si_bridges": 44, "oxygens_on_one_Si": 8, "O_O_bonds": 0}, "structure_from_the_learned_potentials": {"cell_angstrom": [10.5, 10.5, 28.0], "elements": "Si O O Si O O O O O O O O O O Si O O O O Si O Si O Si O O O Si O O Si O Si Si O O O O O Si O O Si Si Si Si Si O O O O O O Si Si O O O Si Si Si Si O O O O O O Si Si O O O O Hf O O Hf Hf O O Hf O O O O O Hf Hf O O Hf Hf O O Hf O O O O O Hf O O O Hf Hf Hf O O Hf O O O Hf O O O O O O O O Hf O Hf Hf Hf Hf O O O O O O O O Hf Hf Hf Hf O O O O Ce O Ce Yb O O O O O Yb", "tags": "10011111001101001000000010101101100110010001010000011001001111001111100122122122222111111222112121112121222112121222112211221121211122121222111111111111111", "positions_angstrom": [[5.528, 5.083, 9.956], [6.033, 1.217, 6.376], [3.886, 8.082, 8.692], [3.42, 3.085, 11.246], [1.251, 9.29, 11.997], [0.002, 5.516, 9.693], [10.231, 10.49, 9.981], [6.884, 4.333, 10.485], [4.447, 2.524, 8.102], [1.002, 2.716, 5.339], [4.272, 2.194, 12.299], [7.708, 1.773, 11.052], [8.086, 0.843, 8.061], [1.446, 7.771, 9.762], [3.244, 1.565, 8.632], [6.092, 9.52, 7.908], [2.298, 3.894, 12.126], [9.304, 9.105, 8.11], [6.905, 5.936, 6.104], [1.547, 9.244, 5.943], [5.449, 5.414, 8.355], [9.769, 4.477, 8.571], [0.288, 3.91, 7.471], [2.596, 6.413, 6.066], [6.172, 7.918, 12.562], [10.462, 9.365, 5.663], [7.751, 9.891, 10.233], [6.982, 0.121, 7.078], [1.826, 7.803, 14.142], [4.284, 4.173, 10.43], [2.14, 1.703, 5.954], [2.713, 2.717, 14.381], [1.975, 7.912, 12.544], [4.805, 9.402, 8.879], [7.857, 9.764, 6.01], [9.101, 3.393, 9.565], [1.187, 6.594, 11.933], [8.753, 5.523, 7.881], [1.642, 5.239, 5.468], [4.287, 2.472, 13.922], [5.622, 3.816, 6.203], [9.032, 7.354, 6.047], [8.516, 5.862, 6.317], [7.784, 0.256, 11.629], [4.952, 2.414, 6.552], [10.297, 9.488, 11.299], [9.152, 8.893, 6.475], [4.192, 6.049, 6.046], [2.104, 0.169, 5.402], [2.278, 7.878, 5.361], [9.487, 4.816, 5.456], [2.822, 2.054, 10.116], [9.741, 7.959, 10.927], [5.515, 5.344, 6.719], [2.284, 7.912, 8.443], [5.144, 9.234, 10.464], [2.138, 6.531, 7.621], [2.01, 1.713, 7.59], [8.852, 10.292, 9.094], [0.376, 6.822, 10.537], [2.036, 4.059, 13.749], [8.13, 3.339, 10.915], [3.814, 0.082, 8.47], [1.738, 9.137, 7.546], [8.795, 3.666, 12.353], [9.237, 10.211, 12.317], [5.342, 6.537, 10.616], [6.815, 10.5, 12.844], [5.056, 7.904, 11.419], [0.465, 4.179, 5.881], [3.65, 2.209, 5.604], [3.57, 7.816, 12.158], [7.216, 10.129, 22.595], [1.968, 3.118, 22.612], [10.222, 8.33, 18.223], [1.968, 10.123, 22.6], [4.411, 6.615, 22.661], [3.98, 8.147, 18.789], [5.84, 3.118, 21.121], [9.655, 3.122, 22.658], [7.215, 3.126, 22.588], [0.595, 10.124, 21.128], [9.657, 6.626, 22.652], [4.72, 5.32, 16.374], [0.462, 4.218, 14.098], [0.375, 6.53, 19.062], [3.173, 9.905, 18.303], [9.958, 1.115, 17.451], [0.568, 6.43, 15.107], [1.968, 6.626, 22.611], [4.412, 3.113, 22.656], [0.597, 3.125, 21.137], [4.901, 4.937, 18.328], [4.983, 3.915, 14.137], [9.981, 4.873, 20.843], [7.099, 8.822, 17.452], [2.004, 8.371, 20.648], [4.496, 1.533, 17.76], [8.873, 9.875, 17.535], [6.842, 4.706, 17.442], [7.252, 8.373, 20.643], [7.675, 7.746, 13.865], [9.979, 8.374, 20.837], [9.468, 6.968, 14.083], [2.007, 4.876, 20.655], [8.51, 8.374, 22.225], [3.26, 1.366, 22.234], [1.619, 4.922, 18.449], [6.477, 0.299, 16.747], [7.254, 4.881, 20.639], [6.504, 1.434, 18.468], [4.411, 10.116, 22.659], [0.403, 10.154, 18.952], [9.657, 10.124, 22.651], [8.507, 1.373, 22.222], [7.251, 1.374, 20.637], [4.184, 8.932, 14.758], [8.421, 7.302, 17.886], [9.98, 1.377, 20.838], [4.724, 1.367, 20.837], [8.63, 4.644, 15.636], [3.208, 3.669, 18.402], [4.729, 4.87, 20.846], [3.26, 8.365, 22.234], [0.474, 5.117, 16.811], [6.437, 4.514, 15.397], [8.507, 4.873, 22.226], [9.204, 3.24, 14.34], [5.842, 10.119, 21.126], [6.105, 9.977, 19.041], [8.394, 2.264, 18.042], [7.24, 2.789, 14.598], [2.004, 1.378, 20.649], [4.728, 8.367, 20.843], [0.547, 7.841, 16.545], [7.217, 6.625, 22.605], [6.556, 6.324, 14.629], [0.598, 6.624, 21.134], [5.846, 6.62, 21.131], [3.263, 4.867, 22.239], [2.661, 1.588, 18.554], [5.806, 3.21, 19.099], [2.496, 5.447, 14.48], [5.068, 8.355, 17.091], [0.614, 3.198, 18.984], [8.849, 4.865, 17.924], [3.114, 6.396, 18.365], [4.183, 7.036, 14.887], [4.3, 10.381, 16.376], [7.42, 8.917, 15.382], [4.91, 1.246, 14.756], [9.447, 1.53, 15.465], [5.575, 6.717, 19.072], [1.444, 1.377, 17.087], [7.115, 0.701, 14.779]]}, "structure_after_r2SCAN": {"cell_angstrom": [10.5, 10.5, 28.0], "elements": "Si O O Si O O O O O O O O O O Si O O O O Si O Si O Si O O O Si O O Si O Si Si O O O O O Si O O Si Si Si Si Si O O O O O O Si Si O O O Si Si Si Si O O O O O O Si Si O O O O Hf O O Hf Hf O O Hf O O O O O Hf Hf O O Hf Hf O O Hf O O O O O Hf O O O Hf Hf Hf O O Hf O O O Hf O O O O O O O O Hf O Hf Hf Hf Hf O O O O O O O O Hf Hf Hf Hf O O O O Ce O Ce Yb O O O O O Yb", "tags": "10011111001101001000000010101101100110010001010000011001001111001111100122122122222111111222112121112121222112121222112211221121211122121222111111111111111", "positions_angstrom": [[5.529, 5.129, 9.947], [6.033, 1.217, 6.376], [3.886, 8.082, 8.692], [3.366, 3.22, 11.175], [1.436, 9.429, 11.781], [-0.06, 5.565, 9.715], [10.355, 10.613, 9.791], [6.842, 4.317, 10.476], [4.447, 2.524, 8.102], [1.002, 2.716, 5.339], [4.311, 2.417, 12.209], [7.689, 1.861, 11.288], [8.086, 0.843, 8.061], [1.486, 7.727, 9.77], [3.244, 1.565, 8.632], [6.092, 9.52, 7.908], [2.234, 4.008, 12.052], [9.304, 9.105, 8.11], [6.905, 5.936, 6.104], [1.547, 9.244, 5.943], [5.449, 5.414, 8.355], [9.769, 4.477, 8.571], [0.288, 3.91, 7.471], [2.596, 6.413, 6.066], [5.958, 7.953, 12.678], [10.462, 9.365, 5.663], [7.88, 10.008, 10.277], [6.982, 0.121, 7.078], [1.824, 8.122, 14.046], [4.204, 4.333, 10.37], [2.14, 1.703, 5.954], [2.861, 3.044, 14.351], [1.971, 8.034, 12.449], [4.805, 9.402, 8.879], [7.857, 9.764, 6.01], [9.085, 3.398, 9.58], [1.063, 6.728, 11.986], [8.753, 5.523, 7.881], [1.642, 5.239, 5.468], [4.405, 2.807, 13.8], [5.622, 3.816, 6.203], [9.032, 7.354, 6.047], [8.516, 5.862, 6.317], [8.022, 0.331, 11.679], [4.952, 2.414, 6.552], [10.476, 9.665, 11.141], [9.152, 8.893, 6.475], [4.192, 6.049, 6.046], [2.104, 0.169, 5.402], [2.278, 7.878, 5.361], [9.487, 4.816, 5.456], [2.811, 2.122, 10.09], [9.798, 8.158, 10.84], [5.515, 5.344, 6.719], [2.284, 7.912, 8.443], [5.174, 9.267, 10.46], [2.138, 6.531, 7.621], [2.01, 1.713, 7.59], [8.915, 10.337, 9.056], [0.325, 6.89, 10.534], [2.05, 4.299, 13.675], [8.124, 3.413, 10.947], [3.814, 0.082, 8.47], [1.738, 9.137, 7.546], [8.827, 3.869, 12.327], [9.573, 10.524, 12.182], [5.474, 6.604, 10.585], [7.266, 10.251, 12.981], [5.035, 7.925, 11.387], [0.465, 4.179, 5.881], [3.65, 2.209, 5.604], [3.521, 7.767, 12.024], [6.959, 10.526, 22.364], [1.711, 3.515, 22.381], [10.056, 8.682, 18.055], [1.711, 10.519, 22.369], [4.155, 7.012, 22.43], [3.826, 8.534, 18.546], [5.584, 3.515, 20.89], [9.399, 3.518, 22.427], [6.959, 3.522, 22.357], [0.338, 10.52, 20.897], [9.4, 7.022, 22.421], [4.665, 5.564, 16.2], [0.485, 4.347, 14.068], [0.221, 6.892, 18.85], [3.011, 10.27, 18.004], [9.774, 1.434, 17.412], [0.506, 6.818, 14.952], [1.711, 7.022, 22.38], [4.155, 3.51, 22.425], [0.341, 3.521, 20.906], [4.771, 5.289, 18.138], [5.102, 4.266, 13.93], [9.724, 5.269, 20.612], [6.927, 9.094, 17.44], [1.747, 8.767, 20.417], [4.373, 1.896, 17.43], [8.653, 10.204, 17.562], [6.776, 5.061, 17.367], [6.996, 8.769, 20.412], [7.62, 8.174, 13.832], [9.722, 8.771, 20.606], [9.374, 7.312, 13.969], [1.75, 5.272, 20.424], [8.254, 8.77, 21.994], [3.003, 1.762, 22.002], [1.521, 5.311, 18.244], [6.365, 0.577, 16.626], [6.997, 5.277, 20.408], [6.304, 1.78, 18.264], [4.154, 10.512, 22.428], [0.253, 10.518, 18.766], [9.4, 10.52, 22.42], [8.25, 1.77, 21.991], [6.994, 1.77, 20.406], [4.171, 9.222, 14.487], [8.301, 7.608, 17.809], [9.723, 1.773, 20.607], [4.467, 1.763, 20.606], [8.63, 4.884, 15.598], [3.022, 3.982, 18.302], [4.473, 5.266, 20.615], [3.003, 8.762, 22.003], [0.48, 5.568, 16.586], [6.472, 4.82, 15.326], [8.251, 5.269, 21.994], [9.207, 3.474, 14.31], [5.585, 10.516, 20.895], [5.782, 10.343, 18.858], [8.189, 2.571, 17.868], [7.249, 3.058, 14.545], [1.747, 1.774, 20.418], [4.471, 8.763, 20.612], [0.356, 8.257, 16.354], [6.96, 7.021, 22.373], [6.627, 6.655, 14.684], [0.341, 7.02, 20.903], [5.59, 7.016, 20.9], [3.006, 5.263, 22.008], [2.625, 1.86, 18.352], [5.59, 3.55, 18.881], [2.484, 5.756, 14.273], [4.928, 8.698, 16.878], [0.12, 3.835, 18.744], [8.801, 5.218, 17.877], [2.997, 6.756, 18.147], [4.27, 7.29, 14.605], [4.253, 10.677, 16.092], [7.368, 9.181, 15.441], [5.045, 1.541, 14.565], [9.331, 1.706, 15.394], [5.431, 7.122, 18.841], [1.215, 1.908, 17.077], [7.202, 0.957, 14.782]]}, "run_times": ["melt and quench of 2 cells with the learned potential PET-MAD, 64 runs (155 atoms): 1,972 to 4,486 s each on 4 vCPUs (AMD EPYC, Intel Xeon).", "r²SCAN relaxation in VASP, 128 runs (155 atoms): 1,279 to 12,850 s each on 16 vCPUs (AMD EPYC, Intel Xeon).", "HSE06 single point in VASP, 4 runs (155 atoms): 1,274 to 2,523 s each on 16 vCPUs (AMD EPYC, Intel Xeon)."]}